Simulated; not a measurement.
{"material": "amorphous HfAl₂O₅", "defect": "P in place of O", "method": "These results are calculated by density functional theory, in the hybrid HSE06 unless a key names another functional. The film is modelled by 6 periodic cells, with no surface, which were chosen from 8 for a low energy and a wide gap. First the learned potential PET-MAD-S 1.6 quenched them from the melt at about 70 K/ps, with springs to keep hot anions from pairing. r²SCAN then aged each by keeping whichever of over 100 local disturbances lowered it, and r²SCAN+rVV10 relaxed it to zero stress. Plain r²SCAN then relaxed its atoms once more. Each site is a random O atom of a cell. The film only relaxes about the defect, and isn't melted or annealed with it, so an impurity that was there during growth may be bonded otherwise. Our plane-wave PAW DFT code relaxed each charge at fixed volume and spin, first in r²SCAN (500 eV) from distorted starts and from the neighbouring charges' structures, and then in HSE06 (450 eV) from the best of those, at the k-point (¼, ¼, ¼), with Γ too for the band edges. Spin–orbit coupling and zero-point motion are left out. Charged cells have Kumagai and Oba's correction, and vertical levels that of Gake et al., both in our own code, with the film's dielectric constants from perturbation theory in r²SCAN, at Γ in one to three of its cells.", "known_error": "In our tests, mostly on vacancies, H and main-group guests in oxides and nitrides, a site's thermodynamic level in HSE06 moved by 0.05 eV in VASP at the same structures (root mean square), by 0.2 in a cell four times as large, and by 0.2 with 60% more starts, which moved a mean of six sites by 0.1. Most hardly moved, and a few by 1 eV or more. Those starts moved HSE06's vertical levels by 0.4 eV, and formation energies in both HSE06 and r²SCAN by 0.2, apart from two sites in Si₃N₄. Where we compared them, HSE06's gaps of such cells lay from about 1.5 eV under measured ones (SiO₂ and AlN) to about 1 over (Nb₂O₅), so whether a level near an edge is in a real film's gap isn't settled.", "check_against_measurements": "In HSE06, eleven vertical levels in amorphous oxides were 0.9 eV from measured absorption, photoemission and detrapping energies (root mean square), which misses our bar of 0.6, though an absorption also has the attraction that these leave out. The error in a change was 1.2 eV, against 2.1 for predicting none. HSE06's thermodynamic levels in two silicate glasses failed against redox potentials in melts: under 80% of pairs were in order, and changes were worse than predicting none. A melt compensates each charge and these cells don't, and the errors follow the defect's charge, by about 1 eV for each unit.", "definitions": "A level is the Fermi level at which two relaxed charges are equal in energy, whatever barrier lies between them. A vertical level keeps the atoms of its first charge, and has no attraction between electron and hole. Each method's edges are its own highest filled and lowest empty levels of the same cell with nothing added. They can be tail states, and they and the film's own traps can lie on the miscoordinated atoms that a fast quench leaves. U is the level at which a charge gains an electron less that at which it loses one. It is given only at sites where every carrier is on or beside the defect, so its mean needn't be the difference of the mean levels. A carrier counts as spread if under about half of it lies in a sphere of 15 atoms' volume. So small a cell can't hold a shallow, hydrogen-like state. A state with no unpaired electron is spin-restricted. Each method has its own state of each charge, which is the lowest that it found, except that one with a spread carrier has to be 0.7 eV lower to count, and one with a carrier trapped elsewhere 0.5 eV. Charges that weren't tried can be lower, as the film itself can trap further carriers. A bond is any contact within 0.45 Å of the covalent radii's sum that no third atom bridges at over 80°. Formation energies have the Fermi level at the method's own valence edge, and exchange atoms with black P and O₂ molecules. They leave out what the glass itself gained, where undoing the defect shows a gain.", "charges_tried": ["+1", "0", "−1"], "sites": 6, "levels": [{"charges": "+1/0", "above_valence_edge_in_hse06_ev": {"mean": 3.46, "standard_deviation": 0.55, "sites": 6}, "below_conduction_edge_in_hse06_ev": {"mean": 2.27, "standard_deviation": 0.44, "sites": 6}, "above_valence_edge_by_site_in_hse06_ev": [4.04, 3.52, 4.14, 3.25, 3.1, 2.73], "above_valence_edge_where_all_carriers_are_on_or_beside_the_defect_in_hse06_ev": {"mean": 3.33, "standard_deviation": 0.49, "sites": 5}, "above_valence_edge_in_r2scan_ev": {"mean": 2.49, "standard_deviation": 0.56, "sites": 6}, "notes_on_hse06": ["At 1 of the 6 sites a carrier lies mainly on the film's atoms beyond the defect's first neighbours at charge 0, in a trap that the film has anyway or that the defect made."]}, {"charges": "0/−1", "above_valence_edge_in_hse06_ev": {"mean": 2.99, "standard_deviation": 0.5, "sites": 6}, "below_conduction_edge_in_hse06_ev": {"mean": 2.74, "standard_deviation": 0.45, "sites": 6}, "above_valence_edge_by_site_in_hse06_ev": [3.09, 3.03, 3.87, 2.4, 2.84, 2.73], "above_valence_edge_where_all_carriers_are_on_or_beside_the_defect_in_hse06_ev": {"mean": 2.82, "standard_deviation": 0.27, "sites": 5}, "above_valence_edge_in_r2scan_ev": {"mean": 2.22, "standard_deviation": 0.49, "sites": 6}, "notes_on_hse06": ["At 1 of the 6 sites a carrier lies mainly on the film's atoms beyond the defect's first neighbours at charge 0, in a trap that the film has anyway or that the defect made."]}, {"charges": "+1/−1", "above_valence_edge_in_hse06_ev": {"mean": 3.23, "standard_deviation": 0.49, "sites": 6}, "below_conduction_edge_in_hse06_ev": {"mean": 2.5, "standard_deviation": 0.4, "sites": 6}, "above_valence_edge_by_site_in_hse06_ev": [3.56, 3.27, 4.0, 2.82, 2.97, 2.73], "above_valence_edge_in_r2scan_ev": {"mean": 2.35, "standard_deviation": 0.49, "sites": 6}}], "vertical_levels": [{"from_charge": "+1", "to_charge": "0", "above_valence_edge_in_hse06_ev": {"mean": 5.32, "standard_deviation": 0.47, "sites": 3}, "below_conduction_edge_in_hse06_ev": {"mean": 0.28, "standard_deviation": 0.38, "sites": 3}, "above_valence_edge_by_site_in_hse06_ev": [null, null, null, 5.46, 5.7, 4.79], "notes_on_hse06": ["At 3 of the 6 sites there is no value, as a carrier lay away from the defect, the orbital nearest the gap wasn't the defect's, the changed state wasn't found on it, or a calculation failed. The mean leaves such sites out."]}, {"from_charge": "0", "to_charge": "+1", "above_valence_edge_in_hse06_ev": {"mean": 0.86, "standard_deviation": 0.42, "sites": 5}, "below_conduction_edge_in_hse06_ev": {"mean": 4.87, "standard_deviation": 0.24, "sites": 5}, "above_valence_edge_by_site_in_hse06_ev": [1.19, 1.32, null, 0.61, 0.87, 0.3], "notes_on_hse06": ["At 1 of the 6 sites there is no value, as a carrier lay away from the defect, the orbital nearest the gap wasn't the defect's, the changed state wasn't found on it, or a calculation failed. The mean leaves such sites out."]}, {"from_charge": "0", "to_charge": "−1", "above_valence_edge_in_hse06_ev": {"mean": 4.02, "standard_deviation": 0.3, "sites": 5}, "below_conduction_edge_in_hse06_ev": {"mean": 1.71, "standard_deviation": 0.09, "sites": 5}, "above_valence_edge_by_site_in_hse06_ev": [4.36, 4.29, null, 3.74, 4.0, 3.72], "notes_on_hse06": ["At 1 of the 6 sites there is no value, as a carrier lay away from the defect, the orbital nearest the gap wasn't the defect's, the changed state wasn't found on it, or a calculation failed. The mean leaves such sites out."]}, {"from_charge": "−1", "to_charge": "0", "above_valence_edge_in_hse06_ev": {"mean": 1.61, "standard_deviation": 0.24, "sites": 6}, "below_conduction_edge_in_hse06_ev": {"mean": 4.12, "standard_deviation": 0.28, "sites": 6}, "above_valence_edge_by_site_in_hse06_ev": [1.39, 1.83, 1.73, 1.23, 1.72, 1.73]}], "u_by_charge_in_hse06_ev": {"0": {"mean": -0.51, "standard_deviation": 0.4, "sites": 5}}, "states_in_hse06": [{"charge": "+1", "sites_by_where_its_carriers_lie": {"on or beside the defect": 6}, "sites_where_it_is_the_lowest_of_the_charges_tried_somewhere_in_the_gap": 6, "sites_by_unpaired_electrons": {"0": 6}, "sites_with_a_new_bond_between_anions": {"O–P": 6}, "bonds_of_the_added_P": {"Al": {"mean_number": 1.3, "mean_length_angstrom": 2.43}, "Hf": {"mean_number": 1.3, "mean_length_angstrom": 2.64}, "O": {"mean_number": 1.0, "mean_length_angstrom": 1.75}}, "formation_energy_in_r2scan_ev": {"mean": 4.69, "standard_deviation": 0.63, "sites": 6}}, {"charge": "0", "sites_by_where_its_carriers_lie": {"on or beside the defect": 5, "some trapped elsewhere in the film": 1}, "sites_where_it_is_the_lowest_of_the_charges_tried_somewhere_in_the_gap": 0, "sites_by_unpaired_electrons": {"1": 6}, "sites_by_element_with_most_spin": {"P": 5, "Al": 1}, "sites_with_a_new_bond_between_anions": {"O–P": 1}, "the_guests_spin_and_bonds_are_of": "the 5 of these sites with no carrier elsewhere", "spin_on_the_added_P_where_the_state_has_unpaired_electrons": {"mean": 0.65, "standard_deviation": 0.06, "sites": 5}, "bonds_of_the_added_P": {"Hf": {"mean_number": 2.0, "mean_length_angstrom": 2.64}, "Al": {"mean_number": 1.8, "mean_length_angstrom": 2.39}}, "formation_energy_in_r2scan_ev": {"mean": 7.18, "standard_deviation": 0.45, "sites": 6}}, {"charge": "−1", "sites_where_it_is_the_lowest_of_the_charges_tried_somewhere_in_the_gap": 6, "sites_by_unpaired_electrons": {"0": 6}, "bonds_of_the_added_P": {"Al": {"mean_number": 2.3, "mean_length_angstrom": 2.37}, "Hf": {"mean_number": 1.8, "mean_length_angstrom": 2.55}}, "formation_energy_in_r2scan_ev": {"mean": 9.39, "standard_deviation": 0.77, "sites": 6}}], "film": {"cells": 6, "atoms_in_a_cell": {"Al": 28, "Hf": 14, "O": 70}, "atoms_of_all_its_cells_by_number_of_bonds_in_r2scan": {"Al": {"4": 67, "5": 84, "6": 17}, "Hf": {"5": 4, "6": 35, "7": 39, "8": 6}, "O": {"2": 12, "3": 315, "4": 93}}, "density_in_r2scan_rvv10_g_per_cm3": 5.79, "static_dielectric_constant_in_r2scan": 13.41, "electronic_dielectric_constant_in_r2scan": 3.41, "gap_in_hse06_ev": 5.73, "gap_in_r2scan_ev": 4.59, "cells_found_to_trap_one_hole_stably_with_nothing_added_in_hse06": "6 of 6", "level_of_that_hole_above_valence_edge_in_hse06_ev": {"mean": 0.83, "standard_deviation": 0.22, "sites": 6}, "cells_found_to_trap_one_electron_stably_with_nothing_added_in_hse06": "6 of 6", "level_of_that_electron_above_valence_edge_in_hse06_ev": {"mean": 5.22, "standard_deviation": 0.3, "sites": 6}}, "run_times": ["a batch of r²SCAN relaxations in our DFT code, 90 runs (112 atoms): 14 to 974 s each on 16 vCPUs (AMD EPYC, Intel Xeon).", "a batch of r²SCAN single points in our DFT code, 6 runs (112 atoms): 10 to 14 s each on 16 vCPUs (AMD EPYC).", "a batch of HSE06 relaxations in our DFT code, 31 runs (2 to 112 atoms): 22 to 1,280 s each on 16 vCPUs (AMD EPYC).", "a batch of HSE06 single points in our DFT code, 12 runs (112 atoms): 27 to 848 s each on 16 vCPUs (AMD EPYC)."]}